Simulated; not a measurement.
{"formula": "Hf2AlN", "space_group": "P6_3/mmc", "property": "Bader charges", "method": {"name": "r²SCAN, with Bader's analysis of the density", "program": "our DFT code", "known_error": "In our tests on over 100 crystals, our DFT code's and VASP's mean charges of an element differed by 0.01 e in the median, and by about 0.3 e at most, in perchlorates, where our DFT code's match a calculation with all the electrons."}, "notes": ["A Bader charge is not an oxidation state: in a salt it's usually smaller, and in an alloy it also counts how the atoms share the space.", "Our own script averages the atoms' charges, and gives any maximum of the density on a bond between two like atoms of a non-metal or metalloid to those atoms.", "Electrons between the atoms, as in an electride, count as an atom's unless the density has a maximum there.", "The values leave out spin–orbit coupling."], "structure": {"cell": {"a": 3.184, "c": 14.238}, "sites": [["Hf", "4f", "1/3", "2/3", 0.5897], ["Al", "2c", "1/3", "2/3", 0.25], ["N", "2a", 0, 0, 0]], "relaxed_in": "r²SCAN", "starting_structure": "a calculated one from the Alexandria database"}, "values": {"mean_charges_e": {"Hf": 1.43, "Al": -0.88, "N": -1.97}, "mean_basin_volumes_Å3": {"Hf": 14.4, "Al": 21.9, "N": 11.7}}, "ground_state": {"method": "r²SCAN", "program": "our DFT code", "energy_above_hull_meV_per_atom": 34, "magnetic_order": "none"}, "run_times": {"this_property": ["Our DFT code, r²SCAN single point with Bader charges (8 atoms, 1,024 k-points): 26 s on 4 vCPUs (AMD EPYC)."]}}